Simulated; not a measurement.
{"formula": "BaMgPF", "space_group": "P4/nmm", "property": "band gap under pressure", "method": {"name": "r²SCAN, from cells of slightly less and more volume with the shape and atoms relaxed, at 0 K", "program": "dft", "known_error": "In our tests of r²SCAN on nine mostly stiff crystals without moments, the gap's dE/d ln V was on average 1.0 eV from the measured one and its dE/dP 7 meV per GPa, though a soft crystal's error per GPa can be many times that."}, "notes": ["The remaining notes are on the crystal's structure and ground state.", "The gap in r²SCAN is typically 20 to 30% too narrow, by our tests."], "caution": "Some of these results are doubtful; see the notes after them.", "structure": {"origin_choice": 2, "cell": {"a": 4.319, "c": 9.518}, "sites": [["Ba", "2c", 0.25, 0.25, 0.3404], ["Mg", "2a", 0.75, 0.25, 0], ["P", "2c", 0.25, 0.25, 0.8478], ["F", "2b", 0.75, 0.25, 0.5]], "relaxed_in": "r²SCAN", "starting_structure": "a calculated one, made by putting other elements into a structure from the Materials Project or the Crystallography Open Database and relaxing it with the learned potential PET-OMat"}, "values": {"gap_slope_with_pressure_meV_per_GPa": 7.7, "gap_slope_with_log_volume_eV": -0.4, "least_direct_gap_slope_with_log_volume_eV": -0.4, "hydrostatic_bulk_modulus_GPa": 51.3}, "ground_state": {"method": "r²SCAN", "program": "dft", "energy_above_hull_meV_per_atom": 0, "band_gap_eV": 2.14, "magnetic_order": "none"}, "notes_on_the_results": {"notes": ["With 2% less and more volume (steps of 0.02 in ln V), and the shape and atoms relaxed, the pressure changes by +1.07 and −0.98 GPa, which is a bulk modulus of 51.3 GPa. Each 1% of volume changes a by 0.27% and c by 0.46%.", "The r²SCAN gap changes by +8 meV when squeezed and by −8 meV when stretched, so dE/d ln V is −0.40 eV and dE/dP is 7.7 meV per GPa.", "The gap stays direct, so the least direct gap has nearly the same slope.", "A slope of under 1 eV in the volume is within the method's error, so even its sign is unsure."]}, "run_times": {"this_property": ["r²SCAN relaxation in a fixed cell, 7 runs (8 atoms, 216 k-points): from 9 s (2 steps) to 16 s (3 steps) on 4 vCPUs (AMD EPYC), summing to 81 s.", "r²SCAN single point with band energies, 3 runs (8 atoms, 64 k-points, bands at 30 k-points): 8 to 9 s each on 4 vCPUs (AMD EPYC), summing to 26 s.", "Together these used 7.1 vCPU-minutes."]}}